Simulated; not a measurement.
{"material": "amorphous InGaZnO₄", "defect": "Li in place of Zn", "method": "These results are calculated by density functional theory, in the hybrid HSE06 unless a key names another functional. The film is modelled by 6 periodic cells, with no surface, which were chosen from 8 for a low energy and a wide gap. First the learned potential PET-MAD-S 1.6 quenched them from the melt at about 60 K/ps, with springs to keep hot anions from pairing. r²SCAN then aged each by keeping whichever of over 100 local disturbances lowered it, and r²SCAN+rVV10 relaxed it to zero stress. Plain r²SCAN then relaxed its atoms once more. Each site is a random Zn atom of a cell. The film only relaxes about the defect, and isn't melted or annealed with it, so an impurity that was there during growth may be bonded otherwise. Our plane-wave PAW DFT code relaxed each charge at fixed volume and spin, first in r²SCAN (500 eV) from distorted starts and from the neighbouring charges' structures, and then in HSE06 (450 eV) from the best of those, at the k-point (¼, ¼, ¼), with Γ too for the band edges. Spin–orbit coupling and zero-point motion are left out. Charged cells have Kumagai and Oba's correction, and vertical levels that of Gake et al., both in our own code, with the film's dielectric constants from perturbation theory in r²SCAN, at Γ in one to three of its cells.", "known_error": "In our tests, mostly on vacancies, H and main-group guests in oxides and nitrides, a site's thermodynamic level in HSE06 moved by 0.05 eV in VASP at the same structures (root mean square), by 0.2 in a cell four times as large, and by 0.2 with 60% more starts, which moved a mean of six sites by 0.1. Most hardly moved, and a few by 1 eV or more. Those starts moved HSE06's vertical levels by 0.4 eV, and formation energies in both HSE06 and r²SCAN by 0.2, apart from two sites in Si₃N₄. Where we compared them, HSE06's gaps of such cells lay from about 1.5 eV under measured ones (SiO₂ and AlN) to about 1 over (Nb₂O₅), so whether a level near an edge is in a real film's gap isn't settled.", "check_against_measurements": "In HSE06, eleven vertical levels in amorphous oxides were 0.9 eV from measured absorption, photoemission and detrapping energies (root mean square), which misses our bar of 0.6, though an absorption also has the attraction that these leave out. The error in a change was 1.2 eV, against 2.1 for predicting none. HSE06's thermodynamic levels in two silicate glasses failed against redox potentials in melts: under 80% of pairs were in order, and changes were worse than predicting none. A melt compensates each charge and these cells don't, and the errors follow the defect's charge, by about 1 eV for each unit.", "definitions": "A level is the Fermi level at which two relaxed charges are equal in energy, whatever barrier lies between them. A vertical level keeps the atoms of its first charge, and has no attraction between electron and hole. Each method's edges are its own highest filled and lowest empty levels of the same cell with nothing added. They can be tail states, and they and the film's own traps can lie on the miscoordinated atoms that a fast quench leaves. U is the level at which a charge gains an electron less that at which it loses one. It is given only at sites where every carrier is on or beside the defect, and the spin on the Li changes in both steps with no bond between anions made or broken, so its mean needn't be the difference of the mean levels. A carrier counts as spread if under about half of it lies in a sphere of 15 atoms' volume. So small a cell can't hold a shallow, hydrogen-like state. A state with no unpaired electron is spin-restricted. Each method has its own state of each charge, which is the lowest that it found, except that one with a spread carrier has to be 0.7 eV lower to count, and one with a carrier trapped elsewhere 0.5 eV. Charges that weren't tried can be lower, as the film itself can trap further carriers. A bond is any contact within 0.45 Å of the covalent radii's sum that no third atom bridges at over 80°. Formation energies have the Fermi level at the method's own valence edge, and exchange atoms with bcc Li and hcp Zn. They leave out what the glass itself gained, where undoing the defect shows a gain. If the Li held all the change, its formal valence would be the charge plus 2. An atom's spin or share is that in its Voronoi cell.", "charges_tried": ["0", "−1"], "site": "3 of 6", "place_angstrom": [0.44, 1.03, 1.0], "bonds_of_the_Zn_that_was_there_in_r2scan": "O at 1.94, O at 1.94, O at 1.96, O at 1.99 Å", "the_host_cells_atoms_by_number_of_bonds_in_r2scan": {"Ga": {"4": 9, "5": 6}, "In": {"5": 5, "6": 10}, "O": {"3": 24, "4": 36}, "Zn": {"4": 10, "5": 5}}, "structure_before_relaxing_made_from_the_r2scan_host": {"lattice_angstrom": [[11.193, -0.262, -0.136], [-0.263, 10.803, -0.078], [-0.131, -0.079, 10.673]], "positions_angstrom": {"Ga1": [0.13, 7.38, 0.63], "Ga2": [2.57, 9.74, 6.59], "Ga3": [3.86, 1.04, 4.49], "Ga4": [5.54, 6.13, 0.78], "Ga5": [6.96, 1.76, 7.5], "Ga6": [9.32, 9.32, 11.38], "Ga7": [7.17, 3.53, 2.09], "Ga8": [4.3, 9.15, 3.38], "Ga9": [9.48, 0.46, 6.67], "Ga10": [1.56, 3.1, 3.45], "Ga11": [9.74, 8.74, 3.86], "Ga12": [3.21, 8.13, 0.65], "Ga13": [6.94, 7.1, 3.56], "Ga14": [5.36, 2.3, 10.32], "Ga15": [8.97, 8.47, 6.85], "In16": [2.09, 1.77, 6.79], "In17": [7.76, 2.2, 4.61], "In18": [4.68, 3.79, 7.03], "In19": [1.55, 6.71, 3.29], "In20": [4.29, 6.9, 5.77], "In21": [10.52, 3.91, 1.05], "In22": [4.56, 4.21, 3.6], "In23": [0.8, 10.43, 9.0], "In24": [10.08, 5.67, 8.34], "In25": [3.47, 1.12, 1.37], "In26": [7.38, 5.16, 6.05], "In27": [1.71, 4.87, 6.41], "In28": [4.36, 10.01, 8.98], "In29": [6.05, 9.75, 5.97], "In30": [10.47, 2.58, 8.89], "O31": [6.67, 5.79, 10.16], "O32": [5.87, 8.57, 9.52], "O33": [6.16, 5.68, 4.44], "O34": [0.9, 1.2, 2.87], "O35": [2.98, 0.22, 8.07], "O36": [9.38, 7.53, 10.98], "O37": [10.04, 7.03, 6.79], "O38": [8.85, 4.21, 4.88], "O39": [2.71, 8.86, 9.72], "O40": [5.22, -0.16, 4.45], "O41": [5.42, 5.82, 7.2], "O42": [2.51, 4.77, 2.8], "O43": [8.6, 4.72, 1.95], "O44": [3.66, 4.84, 5.39], "O45": [9.15, 9.92, 8.02], "O46": [8.77, 7.16, 3.83], "O47": [5.62, 4.69, 1.85], "O48": [3.22, 7.77, 4.12], "O49": [0.42, 6.83, 9.6], "O50": [-0.2, 3.56, 3.12], "O51": [3.35, 2.34, 3.22], "O52": [8.77, 1.85, 7.92], "O53": [-0.13, 6.12, 1.99], "O54": [9.45, 4.27, 9.84], "O55": [0.45, 5.91, 4.91], "O56": [8.03, 5.49, 7.95], "O57": [7.86, 10.2, 0.2], "O58": [9.86, 1.55, 5.19], "O59": [4.2, 8.91, 6.79], "O60": [9.37, 9.59, 5.44], "O61": [5.9, 2.95, 8.68], "O62": [3.92, 3.08, 0.32], "O63": [7.15, 2.77, 0.35], "O64": [11.04, 4.04, 7.35], "O65": [5.83, 8.32, 4.36], "O66": [7.58, 0.6, 5.98], "O67": [0.3, 1.29, 7.91], "O68": [6.65, 3.17, 6.26], "O69": [9.58, 9.92, 2.47], "O70": [3.78, 6.37, 0.36], "O71": [10.19, 1.86, 0.18], "O72": [6.25, 0.13, 8.1], "O73": [2.97, 10.47, 2.74], "O74": [1.63, 8.0, 1.54], "O75": [8.46, 1.89, 2.61], "O76": [1.28, 3.08, 5.32], "O77": [-0.26, 9.97, 10.75], "O78": [1.03, 9.05, 7.35], "O79": [1.89, 1.07, 10.51], "O80": [2.33, 6.77, 6.89], "O81": [4.07, 2.02, 6.03], "O82": [2.71, 3.54, 7.93], "O83": [0.37, 8.59, 4.12], "O84": [4.63, 8.82, 1.57], "O85": [7.16, 8.22, 7.02], "O86": [6.14, 2.79, 3.45], "O87": [6.78, 7.31, 1.72], "O88": [5.08, 0.62, 0.07], "O89": [1.14, 3.99, 0.0], "O90": [2.34, 0.1, 5.33], "Zn91": [9.83, 5.36, 3.58], "Zn92": [2.28, 2.82, 9.67], "Zn93": [7.39, 9.79, 8.87], "Zn94": [10.49, 3.36, 5.53], "Zn95": [2.74, 4.76, 0.84], "Zn96": [8.29, 6.26, 0.84], "Zn97": [6.44, 6.92, 8.48], "Zn98": [6.34, 9.05, 0.74], "Zn99": [7.48, 4.16, 9.4], "Zn100": [1.2, 10.24, 3.52], "Zn101": [8.39, 1.27, 0.77], "Zn102": [10.22, 1.29, 3.25], "Zn103": [0.48, 7.66, 5.94], "Zn104": [1.86, 7.53, 8.55], "Li105": [0.44, 1.03, 1.0]}}, "gap_in_hse06_ev": 2.7, "gap_in_r2scan_ev": 1.5, "levels": [{"charges": "0/−1", "above_valence_edge_in_hse06_ev": 0.85, "below_conduction_edge_in_hse06_ev": 1.85, "above_valence_edge_in_r2scan_ev": 0.21, "notes_on_hse06": ["Here a carrier lies mainly on the film's atoms beyond the defect's first neighbours at charge 0, in a trap that the film has anyway or that the defect made."]}], "states_in_hse06": [{"charge": "0", "unpaired_electrons": 1, "carriers": "some trapped elsewhere in the film", "lowest_of_the_charges_tried_at_fermi_levels": "below 0.85 eV", "formation_energy_in_r2scan_ev": 0.43, "bonds_of_the_added_Li": "O at 1.86, O at 1.89, O at 1.98, O at 2.02 Å", "atoms_with_most_spin": [{"atom": "O50", "spin": 0.54, "from_the_added_atom_angstrom": 3.2, "bonds": "Ga at 1.88, In at 2.12, Zn at 2.18 Å"}, {"atom": "O34", "spin": 0.38, "from_the_added_atom_angstrom": 2.0, "bonds": "Zn at 2.00, Li at 2.02, Ga at 2.02, Zn at 2.10 Å"}], "other_minima": [{"uncorrected_energy_over_this_in_hse06_ev": 0.06, "unpaired_electrons": 1}, {"uncorrected_energy_over_this_in_hse06_ev": 0.56, "unpaired_electrons": 1, "carriers": "on or beside the defect"}], "unpaired_electrons_tried_in_either_method": [1], "starts": {"HSE06": 3, "r²SCAN": 9}, "largest_force_ev_per_angstrom": 0.02, "relaxed_positions_of_atoms_that_moved_over_0.15_angstrom": {"O36": [9.42, 7.56, 11.15], "O50": [-0.11, 3.38, 3.02]}}, {"charge": "−1", "unpaired_electrons": 0, "lowest_of_the_charges_tried_at_fermi_levels": "above 0.85 eV", "formation_energy_in_r2scan_ev": 0.64, "correction_included_in_hse06_ev": 0.24, "bonds_of_the_added_Li": "O at 1.88, O at 1.90, O at 1.96, O at 2.06 Å", "unpaired_electrons_tried_in_either_method": [0], "starts": {"HSE06": 1, "r²SCAN": 7}, "largest_force_ev_per_angstrom": 0.032, "relaxed_positions_of_atoms_that_moved_over_0.15_angstrom": {"O77": [-0.17, 9.84, 10.75]}}]}